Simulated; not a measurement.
{"formula": "MgAlB14", "space_group": "Imma", "property": "lattice thermal conductivity", "of": {"temperature_K": 600}, "method": {"name": "the phonons' Boltzmann equation with three-phonon, four-phonon and isotope scattering but none by electrons, and wave-like tunnelling between branches, on forces from r²SCAN", "program": "The DFT code, phono3py 4.13 and FourPhonon 1.3, with our own scripts for the force constants", "known_error": "In our test on six metals, against the lattice's part in published calculations that have the electrons' scattering, three came within 15% and three were about 2 to 4 times too high, and four carbides and nitrides that we checked for their high values were 4 to 9 times too high."}, "notes": ["The crystal is taken as perfectly ordered, and any mixing of its elements on one kind of site, as in a solid solution, would usually lower the conductivity, and greatly if their masses differ widely.", "The conductivity is a mean over directions, for the perfect lattice as it is at 0 K, whether or not that survives to this temperature.", "The force constants were fitted to the forces in 46 randomly displaced supercells, without the long-range forces of Born charges, which need a gap.", "In r²SCAN the crystal has no gap, or one of under 0.1 eV. Heat that electrons carry, which is most of a good metal's, is left out, and so is their scattering of phonons. In our test, InAs, InSb and black phosphorus, whose calculated gaps are under 0.1 eV, came within 13% of their measured conductivities. Cu, TiC and θ-TaN came within 15% of the lattice's part in published calculations that have that scattering, but W was 4 times as high. Al was about 2 to 3.5 times as high as published even without it. TiN, HfN, TaC and NbC, which were checked for their high values, were 4 to 9 times as high as published lattice parts.", "The strongest bonds set the cubic forces' share, which says little of a loosely held atom.", "The carriers' medians are weighted by the heat that each mode carries, and that of the free path needn't be the product of the other two. These medians follow whichever modes still carry the heat, so more scattering can raise them.", "Branches are counted from the lowest at each wavevector.", "The phonons' mesh has 150 wavevectors, and a listed mode's share of the heat is that of all its equivalent wavevectors together. The modes nearest Γ also stand for the longer waves that the mesh misses, so their shares, and those of the lowest frequencies, depend on the mesh.", "Tunnelling between branches is in the conductivity, and is left out of the shares of the heat and of the medians.", "The heat capacity and the diffusivity too are the vibrations' alone.", "The supercells' electrons are smeared by 0.2 eV, which weakens any anomaly that comes from the Fermi surface.", "Wavevectors q are in the reciprocal axes of the conventional cell."], "structure": {"cell": {"a": 5.9, "b": 10.323, "c": 8.099}, "sites": [["Mg", "4e", 0, 0.25, 0.6519], ["Al", "4c", 0.25, 0.25, 0.25], ["B", "8h", 0, 0.0877, 0.1711], ["B", "8h", 0, 0.1491, 0.3827], ["B", "8h", 0, 0.1669, 0.9679], ["B", "16j", 0.1604, 0.0631, 0.8364], ["B", "16j", 0.2461, 0.0808, 0.0465]], "relaxed_in": "r²SCAN", "starting_structure": "a calculated one from the Alexandria database"}, "values": {"conductivity_W_per_m_K": 6.2, "conductivity_by_axis_W_per_m_K": {"a": 7.2, "b": 4.7, "c": 6.6}, "isotopically_pure_conductivity_W_per_m_K": 6.6, "conductivity_in_100_nm_grains_W_per_m_K": 5.4, "conductivity_by_axis_within_one_100_nm_grain_W_per_m_K": {"a": 6.6, "b": 4.2, "c": 5.4}, "frequency_below_which_heat_is_carried_in_100_nm_grains_cm-1": {"50%": 227, "90%": 587}, "percent_of_heat_by_the_lowest_three_branches_in_100_nm_grains": 29, "lattice_thermal_diffusivity_mm2_per_s": 1.4, "isochoric_heat_capacity_MJ_per_m3_K": 4.39, "heat_carriers": {"median_free_path_nm": 7.9, "median_speed_km_per_s": 5.3, "median_lifetime_ps": 1.5, "percent_of_heat_capacity_that_carries_half_the_heat": 1.1}, "frequency_below_which_heat_is_carried_cm-1": {"50%": 201, "90%": 565}, "percent_of_heat_by_frequency_cm-1": {"0 to 200": 49, "200 to 300": 19, "300 to 400": 11, "400 to 500": 9, "500 to 600": 5, "600 to 700": 4, "over 700": 3}, "percent_of_heat_by_branch": {"1": 3, "2": 18, "3": 9, "4": 12, "5": 2, "6": 2, "7 to 96": 53}, "modes_that_carry_the_most_heat": [{"branch": 4, "at": "q = (0, 0, 1/5)", "equivalent_wavevectors": 2, "frequency_cm-1": 106, "speed_km_per_s": 12, "lifetime_ps": 10, "percent_of_heat": 9.3}, {"branch": 2, "at": "q = (0, 1/3, 1/5)", "equivalent_wavevectors": 4, "frequency_cm-1": 112, "speed_km_per_s": 7.2, "lifetime_ps": 6.5, "percent_of_heat": 4.8}, {"branch": 2, "at": "q = (1/5, 1/3, 0)", "equivalent_wavevectors": 4, "frequency_cm-1": 127, "speed_km_per_s": 6.9, "lifetime_ps": 4.5, "percent_of_heat": 3.3}, {"branch": 3, "at": "q = (1/5, 0, 1/5)", "equivalent_wavevectors": 4, "frequency_cm-1": 120, "speed_km_per_s": 7.0, "lifetime_ps": 3.6, "percent_of_heat": 2.6}, {"branch": 2, "at": "q = (1/5, 1/3, 1/5)", "equivalent_wavevectors": 8, "frequency_cm-1": 138, "speed_km_per_s": 5.5, "lifetime_ps": 3.0, "percent_of_heat": 2.5}, {"branch": 4, "at": "q = (1/5, 0, 0)", "equivalent_wavevectors": 2, "frequency_cm-1": 154, "speed_km_per_s": 9.0, "lifetime_ps": 2.7, "percent_of_heat": 2.1}, {"branch": 10, "at": "q = (1/5, 1/3, 1/5)", "equivalent_wavevectors": 8, "frequency_cm-1": 231, "speed_km_per_s": 8.1, "lifetime_ps": 1.2, "percent_of_heat": 2.0}, {"branch": 8, "at": "q = (1/5, 0, 1/5)", "equivalent_wavevectors": 4, "frequency_cm-1": 202, "speed_km_per_s": 8.8, "lifetime_ps": 1.8, "percent_of_heat": 2.0}], "heat_capacity_weighted_anharmonic_linewidth_percent_of_frequency": 1.8, "cubic_forces_at_classical_thermal_displacements_percent_of_harmonic": 18, "four_phonon_percent_of_heat_carrying_phonons_scattering": 12, "tunnelling_percent_of_conductivity": 20}, "ground_state": {"method": "r²SCAN", "program": "dft", "energy_above_hull_meV_per_atom": 28, "magnetic_order": "none"}, "notes_on_the_results": {"notes": ["The conductivity would be 21% higher without four-phonon scattering, and 2% lower in the relaxation-time approximation.", "Our own correction for the longest sound waves, which phono3py's mesh samples poorly, gives 11% of the conductivity.", "The grains' walls are taken to scatter every phonon. The conductivity in grains includes 1.2 W/(m K) of tunnelling, which was calculated again with the walls' scattering added to the modes' widths. The values by axis within one grain include tunnelling.", "Tunnelling isn't calculated again for the mean values without four-phonon scattering and with one isotope of each element, but is held at 1.2 W/(m K).", "By the fitted force constants, the lowest optical mode at Γ is 74 cm⁻¹, moving the atoms mostly along a, with 86% of its kinetic energy on Mg; and the lowest mode of the waves that double the cell, at q = (0, 1/2, 1/2), is 74 cm⁻¹, moving the atoms mostly along a, with 100% of its kinetic energy on Mg. A mode can be low because its atoms are heavy, so these shares needn't show which atom is held most loosely.", "A separate calculation of its harmonic spectrum, by frozen waves, found no imaginary mode at its own wavevectors.", "The remaining notes are on the crystal's structure and ground state.", "The ground state's Fermi level lies about 1.4 eV above a gap of about 1.0 eV, with 2 electrons between them for every 32 atoms."]}, "run_times": {"this_property": ["Drawing of randomly displaced supercells: 4 s on 4 vCPUs (AMD EPYC).", "r²SCAN single point, 50 runs: from 17 s (96 atoms, 3×3×3 k-mesh) to 99 s (160 atoms, 48 k-points) on 16 vCPUs (AMD EPYC), summing to 31 min.", "phono3py and FourPhonon, phonon Boltzmann transport with three-phonon scattering and randomly sampled four-phonon processes, after a fit of force constants to given forces (32 atoms, 150 three-phonon q-points): 6.9 min on 16 vCPUs (AMD EPYC).", "Together these used 10 vCPU-hours."]}}